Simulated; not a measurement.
{"formula": "CaY2ZrN4", "space_group": "P2/m", "property": "optical response and colour of a metal", "method": {"name": "r²SCAN", "program": "dft", "known_error": "In our tests on 21 metals, its reflectance near 633 nm missed the measured one by 4 percentage points in the median, but by 19 to 28 in copper, TiN and AuAl₂, and in an earlier test by 38 in VN."}, "notes": ["The spectrum is that of independent particles, without local fields or spin–orbit coupling. The free electrons' damping isn't calculated, but taken as 0.1 eV. The transitions between bands are smeared by 0.1 eV, and their lifetimes, which would smooth peaks and dips, are left out.", "A reflectance is a flat surface's at normal incidence, and the colour is that of its mirror reflection in daylight. They and ε are means over polarisations. The film is free-standing and has that mean ε, and the sunlight is AM1.5G. The sphere is far smaller than the wavelength, and a value for a range is a mean over photon energy."], "caution": "The crystal's structure or ground state is in some doubt; see the notes after the results.", "values": {"unscreened_plasma_energy_of_free_electrons_eV": null, "polarisation_of_plasmon_and_onset": "none, as they are those of the mean ε", "lowest_plasmon_eV": null, "interband_onset_eV": null, "reflectance_percent": {"450 nm": 26, "550 nm": 27, "633 nm": 29, "650 nm": 29}, "permittivity_at_633_nm": {"ε1": 7.6, "ε2": 5.8}, "interband_ε2": {"0.5 eV": 0.55, "0.75 eV": 0.41, "1 eV": 2.4, "1.25 eV": 5.6, "1.5 eV": 6.7, "2 eV": 5.7, "3 eV": 5.3, "5 eV": 4.2}, "colour_CIELAB": {"L*": 59, "a*": 1, "b*": 2, "C*": 2}, "sunlight_absorbed_by_an_opaque_piece_percent": 70, "daylight_through_a_10_nm_film_percent": 56, "width_of_hyperbolic_range_eV": 0.0, "absorption_of_a_small_sphere_in_water_um2_per_um3": {"400 to 700 nm": 10, "700 to 1350 nm": 3.4}, "mean_interband_ε2_from_800_to_2500_nm": 3.1}, "structure": {"cell": {"a": 5.851, "b": 3.401, "c": 5.904, "beta": 108.98}, "sites": [["Ca", "1a", 0, 0, 0], ["Y", "1e", 0.5, 0.5, 0], ["Y", "1g", 0.5, 0, 0.5], ["Zr", "1f", 0, 0.5, 0.5], ["N", "2m", 0.2393, 0, 0.734], ["N", "2n", 0.2465, 0.5, 0.2709]], "relaxed_in": "r²SCAN", "starting_structure": "a calculated one from the Alexandria database"}, "ground_state": {"method": "r²SCAN", "program": "dft", "energy_above_hull_meV_per_atom": 80, "magnetic_order": "none"}, "notes_on_the_results": {"notes": ["In this method it is a semimetal, whose few free carriers depend on how the Fermi level is smeared. Their plasma energy comes out about 0.3 eV (0.3 along b, 0.3 at 54° from a and 0.1 at 35° from c), which is too rough to count as a value, and the plasmon gets none either.", "Up to 8 eV, the mean ε₂ of the transitions between bands has a local peak of 6.7 at 1.6 eV. It is already over 1 at 0.3 eV, the lowest energy that is looked at, so no onset is given. But it falls under 1 higher up. Counting only energies below 5 eV, it stays there longest from 0.33 eV, and that stretch ends at 0.89 eV.", "At 633 nm, depending on the polarisation, the reflectance runs from 27 to 31%, a contrast of 4 points.", "The absorption of a small sphere of it in water has no strong, clear peak between 0.5 and 5 eV, but rises to 22 μm² per μm³ by 5 eV. The sphere's plasmon needs ε₁ near −3.5 and a small ε₂.", "From 7.90 eV to 8 eV, the highest that is looked at, ε₁ is negative for one polarisation and positive for another. But to count as hyperbolic it has to be larger in size than ε₂ in both, and no such range is 0.05 eV wide. Within that stretch it comes nearest at 7.99 eV, where ε is −0.24 + 5.5i at 33° from a and 3.2 + 7.8i at 52° from c.", "The remaining notes are on the crystal's structure and ground state.", "The ground state's bands, in r²SCAN, touch or overlap only slightly, and that functional can close a real gap."]}, "run_times": {"this_property": ["r²SCAN single point with independent-particle optics (8 atoms, 560 k-points, 280-point k-mesh for the optics, 87 bands, k·p interpolation between the k-points): 50 s on 4 vCPUs (AMD EPYC)."]}}